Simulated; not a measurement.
{"formula": "Cs2CaGeBr6", "space_group": "Fm-3m", "property": "refractive index and optical absorption", "method": {"name": "r²SCAN+rVV10 by independent particles, moved to HSE06's gap, without excitons, local fields, phonons or spin–orbit coupling", "program": "dft", "known_error": "In our tests on 54 crystals with direct gaps over 1.2 eV, it missed the refractive index measured below the gap by 3% on average, while Abbe numbers were about a quarter too high, and absorption near the edge was often only half the measured."}, "notes": ["The onsets rest on HSE06's gap, which is too narrow in such halides, and leave out excitons, which lower a real edge and so take back part of that error. In our tests on five, that gap lay from 1.5 eV under the measured edge of absorption to 0.3 above it.", "The remaining notes are on the crystal's structure and ground state.", "The gap of a halide in r²SCAN+rVV10 is typically 25 to 35% too narrow, by our tests."], "values": {"refractive_index_at_long_wavelengths": 1.93, "electronic_permittivity": 3.71, "refractive_index_at_589_nm": 1.99, "abbe_number": 18, "onset_of_direct_absorption_at_1_per_μm_eV": 4.06, "onset_above_band_gap_eV": 0.01, "onset_of_direct_absorption_at_10_per_μm_eV": 4.3, "direct_absorption_at_589_nm_per_μm": 0, "efficiency_of_an_ideal_solar_cell_0.5_μm_thick_by_direct_absorption_percent": 0.0}, "structure": {"cell": {"a": 11.189}, "sites": [["Cs", "8c", 0.25, 0.25, 0.25], ["Ca", "4a", 0, 0, 0], ["Ge", "4b", 0.5, 0.5, 0.5], ["Br", "24e", 0.2532, 0, 0]], "relaxed_in": "r²SCAN+rVV10", "starting_structure": "a calculated one from the Alexandria database"}, "ground_state": {"method": "r²SCAN+rVV10", "program": "dft", "energy_above_hull_meV_per_atom": 28, "magnetic_order": "none"}, "notes_on_the_results": {"notes": ["Every transition is moved up by 0.51 eV, which makes the least direct gap 4.05 eV, as in HSE06. That is also its band gap.", "The transition across r²SCAN+rVV10's least direct gap, at L, is allowed: its Kane energy 2|p|²/m is 1.91 eV, as a mean over polarisations.", "Up to 11 eV, the mean ε₂, smoothed by 0.1 eV, has peaks of 4.4 at 4.8 eV, 5.7 at 6.6 eV, 3.9 at 8.1 eV and 3.7 at 9.2 eV."]}, "run_times": {"this_property": ["HSE06 single point with band energies (10 atoms, 16 k-points, bands at 2 k-points): 6 s on 16 vCPUs (AMD EPYC).", "r²SCAN+rVV10 single point with independent-particle optics (10 atoms, 4×4×4 k-mesh, 107 bands, k·p interpolation between the k-points): 41 s on 4 vCPUs (Intel Xeon).", "r²SCAN+rVV10 single point with independent-particle optics (10 atoms, 4×4×4 k-mesh, 1 k-point for the optics, 34 empty bands): 30 s on 4 vCPUs (Intel Xeon).", "Together these used 6.3 vCPU-minutes."]}}